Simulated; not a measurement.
{"series": "A metal's adatom takes a ligand from the terrace and desorbs (the metal and its face: W on W(110); the element that it takes: F; the atoms of that element that it already has: 3; its other ligands, which are O atoms: 1)", "what_changes": "the atoms of that element on the cell's terrace", "about": "These values are gathered from the members' own records, and the series may have further members that aren't given here. A pair of members is compared in the methods that have both. The methods disagree on it if two put it in opposite orders, each by more than any stated margin, and it's otherwise too close to tell if one is within that margin. Signs are counted likewise. A percentage is null where the mean size is within the margin. Agreement between methods doesn't show that they're right.", "quantities": [{"quantity": "the barrier to the ligand's uptake, from the lowest earlier minimum, in eV", "methods_and_checks": ["Plane-wave PAW DFT on slabs in the DFT code, with no zero-point terms. A learned potential proposed the structures, r²SCAN+rVV10 converged them, and any other method is a single point on those. This sort of step hasn't been checked against measurements. In a related check of 14 measured bonds of H, O, Cl and I atoms to metals, r²SCAN+rVV10 overbound by a mean 12% (28% in the four with a halogen), where RPBE erred by 5%. RPBE has no dispersion term, so can put a state that dispersion binds, as it does a large adsorbed molecule, far too high. The methods' agreement is therefore also counted without it. Each member's path starts from just one arrangement. So a difference of several tenths of an eV, or as much as a barrier itself, may only reflect the side from which the ligand comes, or a missed path."], "members": [{"member": "1", "note": "It counts from a form of the surface 0.15 eV below the prepared one. The barrier counts from before a move of 4.7 Å to the path's start, whose own saddle wasn't located. ", "r²SCAN+rVV10": 1.03, "rev-vdW-DF2": 0.97, "RPBE": 1.01}, {"member": "4", "note": "Its own record lists a doubt. It counts from a form of the surface 0.14 eV below the prepared one. The barrier counts from before a move of 3.0 Å to the path's start, whose own saddle wasn't located.", "r²SCAN+rVV10": 1.1, "rev-vdW-DF2": 1.03, "RPBE": 1.08}, {"member": "9", "note": "Its own record lists a doubt. It counts from a form of the surface 0.21 eV below the prepared one.", "r²SCAN+rVV10": 0.92, "rev-vdW-DF2": 0.91, "RPBE": 0.94}], "agreement": {"margin": 0.03, "all methods but RPBE": {"on_each_member's_sign": {"agree": 3, "disagree": 0}, "on_each_pair's_order": {"agree": 3, "disagree": 0}}, "all methods": {"on_each_member's_sign": {"agree": 3, "disagree": 0}, "on_each_pair's_order": {"agree": 3, "disagree": 0}}, "rev-vdW-DF2 against r²SCAN+rVV10": {"on_each_member's_sign": {"agree": 3, "disagree": 0}, "on_each_pair's_order": {"agree": 3, "disagree": 0}, "mean_difference": -0.0467, "mean_absolute_difference_as_percent_of_the_mean_size": 4.6, "mean_absolute_difference_in_changes_between_members_as_percent_of_their_mean_size": 33.3}, "RPBE against r²SCAN+rVV10": {"on_each_member's_sign": {"agree": 3, "disagree": 0}, "on_each_pair's_order": {"agree": 3, "disagree": 0}, "mean_difference": -0.00667, "mean_absolute_difference_as_percent_of_the_mean_size": 2.0, "mean_absolute_difference_in_changes_between_members_as_percent_of_their_mean_size": 22.2}}}, {"quantity": "the reaction energy of the ligand's uptake, to the lowest adsorbed product found, in eV", "methods_and_checks": ["Plane-wave PAW DFT on slabs in the DFT code, with no zero-point terms. A learned potential proposed the structures, r²SCAN+rVV10 converged them, and any other method is a single point on those. This sort of step hasn't been checked against measurements. In a related check of 14 measured bonds of H, O, Cl and I atoms to metals, r²SCAN+rVV10 overbound by a mean 12% (28% in the four with a halogen), where RPBE erred by 5%. RPBE has no dispersion term, so can put a state that dispersion binds, as it does a large adsorbed molecule, far too high. The methods' agreement is therefore also counted without it."], "members": [{"member": "1", "note": "It counts from a form of the surface 0.15 eV below the prepared one.", "r²SCAN+rVV10": 0.87, "rev-vdW-DF2": 0.8, "RPBE": 0.8}, {"member": "4", "note": "Its own record lists a doubt. It counts from a form of the surface 0.14 eV below the prepared one.", "r²SCAN+rVV10": 0.87, "rev-vdW-DF2": 0.79, "RPBE": 0.79}, {"member": "9", "note": "Its own record lists a doubt. It counts from a form of the surface 0.21 eV below the prepared one.", "r²SCAN+rVV10": 0.8, "rev-vdW-DF2": 0.82, "RPBE": 0.81}], "agreement": {"margin": 0.03, "all methods but RPBE": {"on_each_member's_sign": {"agree": 3, "disagree": 0}, "on_each_pair's_order": {"agree": 0, "disagree": 0, "too_close_to_tell": 3}}, "all methods": {"on_each_member's_sign": {"agree": 3, "disagree": 0}, "on_each_pair's_order": {"agree": 0, "disagree": 0, "too_close_to_tell": 3}}, "rev-vdW-DF2 against r²SCAN+rVV10": {"on_each_member's_sign": {"agree": 3, "disagree": 0}, "on_each_pair's_order": {"agree": 0, "disagree": 0, "too_close_to_tell": 3}, "mean_difference": -0.0433, "mean_absolute_difference_as_percent_of_the_mean_size": 6.7, "mean_absolute_difference_in_changes_between_members_as_percent_of_their_mean_size": 142.9}, "RPBE against r²SCAN+rVV10": {"on_each_member's_sign": {"agree": 3, "disagree": 0}, "on_each_pair's_order": {"agree": 0, "disagree": 0, "too_close_to_tell": 3}, "mean_difference": -0.0467, "mean_absolute_difference_as_percent_of_the_mean_size": 6.3, "mean_absolute_difference_in_changes_between_members_as_percent_of_their_mean_size": 128.6}}}, {"quantity": "the desorption energy of the lowest adsorbed product found, in eV", "methods_and_checks": ["Plane-wave PAW DFT on slabs in the DFT code, with no zero-point terms. A learned potential proposed the structures, r²SCAN+rVV10 converged them, and any other method is a single point on those. This sort of step hasn't been checked against measurements. In a related check of 14 measured bonds of H, O, Cl and I atoms to metals, r²SCAN+rVV10 overbound by a mean 12% (28% in the four with a halogen), where RPBE erred by 5%. RPBE has no dispersion term, so can put a state that dispersion binds, as it does a large adsorbed molecule, far too high. The methods' agreement is therefore also counted without it."], "members": [{"member": "1", "r²SCAN+rVV10": 3.34, "rev-vdW-DF2": 2.81, "RPBE": 1.35}, {"member": "4", "note": "Its own record lists a doubt.", "r²SCAN+rVV10": 3.54, "rev-vdW-DF2": 2.99, "RPBE": 1.51}, {"member": "9", "note": "Its own record lists a doubt.", "r²SCAN+rVV10": 3.35, "rev-vdW-DF2": 2.36, "RPBE": 0.67}], "agreement": {"margin": 0.03, "all methods but RPBE": {"on_each_member's_sign": {"agree": 3, "disagree": 0}, "on_each_pair's_order": {"agree": 2, "disagree": 0, "too_close_to_tell": 1}}, "all methods": {"on_each_member's_sign": {"agree": 3, "disagree": 0}, "on_each_pair's_order": {"agree": 2, "disagree": 0, "too_close_to_tell": 1}}, "rev-vdW-DF2 against r²SCAN+rVV10": {"on_each_member's_sign": {"agree": 3, "disagree": 0}, "on_each_pair's_order": {"agree": 2, "disagree": 0, "too_close_to_tell": 1}, "mean_difference": -0.69, "mean_absolute_difference_as_percent_of_the_mean_size": 20.2, "mean_absolute_difference_in_changes_between_members_as_percent_of_their_mean_size": 230.0}, "RPBE against r²SCAN+rVV10": {"on_each_member's_sign": {"agree": 3, "disagree": 0}, "on_each_pair's_order": {"agree": 2, "disagree": 0, "too_close_to_tell": 1}, "mean_difference": -2.23, "mean_absolute_difference_as_percent_of_the_mean_size": 65.5, "mean_absolute_difference_in_changes_between_members_as_percent_of_their_mean_size": 345.0}}}, {"quantity": "the reaction energy, to the product in the gas, in eV", "methods_and_checks": ["Plane-wave PAW DFT on slabs in the DFT code, with no zero-point terms. A learned potential proposed the structures, r²SCAN+rVV10 converged them, and any other method is a single point on those. This sort of step hasn't been checked against measurements. In a related check of 14 measured bonds of H, O, Cl and I atoms to metals, r²SCAN+rVV10 overbound by a mean 12% (28% in the four with a halogen), where RPBE erred by 5%. RPBE has no dispersion term, so can put a state that dispersion binds, as it does a large adsorbed molecule, far too high. The methods' agreement is therefore also counted without it."], "members": [{"member": "1", "note": "It counts from a form of the surface 0.15 eV below the prepared one.", "r²SCAN+rVV10": 4.22, "rev-vdW-DF2": 3.61, "RPBE": 2.15}, {"member": "4", "note": "Its own record lists a doubt. It counts from a form of the surface 0.14 eV below the prepared one.", "r²SCAN+rVV10": 4.41, "rev-vdW-DF2": 3.78, "RPBE": 2.3}, {"member": "9", "note": "Its own record lists a doubt. It counts from a form of the surface 0.21 eV below the prepared one.", "r²SCAN+rVV10": 4.15, "rev-vdW-DF2": 3.19, "RPBE": 1.48}], "agreement": {"margin": 0.03, "all methods but RPBE": {"on_each_member's_sign": {"agree": 3, "disagree": 0}, "on_each_pair's_order": {"agree": 3, "disagree": 0}}, "all methods": {"on_each_member's_sign": {"agree": 3, "disagree": 0}, "on_each_pair's_order": {"agree": 3, "disagree": 0}}, "rev-vdW-DF2 against r²SCAN+rVV10": {"on_each_member's_sign": {"agree": 3, "disagree": 0}, "on_each_pair's_order": {"agree": 3, "disagree": 0}, "mean_difference": -0.733, "mean_absolute_difference_as_percent_of_the_mean_size": 17.2, "mean_absolute_difference_in_changes_between_members_as_percent_of_their_mean_size": 134.6}, "RPBE against r²SCAN+rVV10": {"on_each_member's_sign": {"agree": 3, "disagree": 0}, "on_each_pair's_order": {"agree": 3, "disagree": 0}, "mean_difference": -2.28, "mean_absolute_difference_as_percent_of_the_mean_size": 53.6, "mean_absolute_difference_in_changes_between_members_as_percent_of_their_mean_size": 230.8}}}]}